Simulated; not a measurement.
{"formula": "FePaGe2O8", "space_group": "I-4m2", "property": "electric field gradients and quadrupole couplings", "method": {"name": "r²SCAN+U (U = 2.5 eV on Fe)", "program": "dft", "known_error": "In our tests on 74 crystals, none a known magnet or with a U, 83 quadrupole couplings lay typically 10% from the measured ones, but small ones can be far off, and in four salts with nearly degenerate d orbitals Fe's Mössbauer splittings were mostly 1.6 to 3 times too large."}, "notes": ["The gradients are for atoms at rest. Vzz is the tensor's principal value of largest size. A coupling is the size of eQVzz/h, for the isotope's tabulated quadrupole moment Q (Stone, IAEA, INDC(NDS)-0833, 2021). A site's number counts its element's sites in the structure's order.", "Spin–orbit coupling is left out, which can move the gradients at and beside Pa. In our tests it moved some heavy elements' by next to nothing, and Bi's in Bi₂Se₃ by over half.", "The gradients are those of the magnetic state, whose order, uneven filling of the orbitals or slight distortion can give a site a gradient or an asymmetry that the structure's symmetry forbids. Where it makes a site's atoms differ, the largest is given. An NQR line leaves out the hyperfine field of that order, which would split it.", "The remaining notes are on the crystal's structure and ground state.", "Few compounds of Pa have been made, so a missing competing phase is likelier than usual.", "In our tests on oxides, the gap in r²SCAN with a U missed measured ones by 0.5 eV on average, and was about as often too wide as too narrow.", "With spin–orbit coupling a gap in r²SCAN+U is usually too narrow, so it needn't be nearer the real one than the gap without.", "r²SCAN+U can choose the wrong magnetic order, or give one to a crystal that really has none."], "values": {"sites": {"Fe": {"Vzz_1e21_V_per_m2": 4.84, "asymmetry": 0.0}, "Pa": {"Vzz_1e21_V_per_m2": null}, "Ge1": {"Vzz_1e21_V_per_m2": -7.94, "asymmetry": 0.0, "isotope": "73Ge", "quadrupole_coupling_size_MHz": 37.6, "highest_NQR_line_MHz": 6.27}, "Ge2": {"Vzz_1e21_V_per_m2": -4.62, "asymmetry": 0.0, "isotope": "73Ge", "quadrupole_coupling_size_MHz": 21.9, "highest_NQR_line_MHz": 3.65}, "O1": {"Vzz_1e21_V_per_m2": 8.37, "asymmetry": 0.36, "Vzz_axis": "towards a neighbouring Ge", "isotope": "17O", "quadrupole_coupling_size_MHz": 5.18, "highest_NQR_line_MHz": 1.52}, "O2": {"Vzz_1e21_V_per_m2": 9.83, "asymmetry": 0.4, "Vzz_axis": "towards a neighbouring Ge", "isotope": "17O", "quadrupole_coupling_size_MHz": 6.09, "highest_NQR_line_MHz": 1.77}}}, "structure": {"cell": {"a": 6.745, "c": 6.416}, "sites": [["Fe", "2a", 0, 0, 0], ["Pa", "2c", 0, 0.5, 0.25], ["Ge", "2b", 0, 0, 0.5], ["Ge", "2d", 0, 0.5, 0.75], ["O", "8i", 0.1856, 0, 0.6865], ["O", "8i", 0.305, 0, 0.0657]], "relaxed_in": "r²SCAN+U (U = 2.5 eV on Fe)", "starting_structure": "a calculated one from the Alexandria database"}, "ground_state": {"method": "r²SCAN+U", "program": "dft", "energy_above_hull_meV_per_atom": 127, "magnetic_order": "antiferromagnetic"}, "notes_on_the_results": {"notes": ["In 10²¹ V/m², Vzz comes out as +35.2 (asymmetry 0.00) at Pa. That isn't given as a value, since the f shell may be partly filled, and this calculation can't be relied on for which of its orbitals are filled.", "By Löwdin's projections, O1's p orbital along the axis of Vzz holds 1.52 electrons, and the two across it 1.72 each on average; O2's p orbital along the axis of Vzz holds 1.55 electrons, and the two across it 1.74 each on average. These counts move charge from anions to cations, so they compare only between sites with like neighbours, and to about 0.03 electron. They can explain a change of tens of percent in a gradient, but no smaller one."]}, "run_times": {"this_property": ["r²SCAN+U single point with electric field gradients (24 atoms, 128 k-points, spin-polarised): 70 s on 16 vCPUs (AMD EPYC).", "r²SCAN+U single point (24 atoms, 128 k-points, spin-polarised): 83 s on 16 vCPUs (AMD EPYC).", "Together these used 41 vCPU-minutes."]}}